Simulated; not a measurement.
{"property": "formation energy and charge levels of a defect in a 2D semiconductor or insulator", "host": "monolayer MoTe₂ (2H)", "formula": "MoTe2", "defect": "Sb on a site of Te", "symbol": "Sb_Te", "series": ["Atoms on a site of Te, in monolayer MoTe₂, with what is put in changing", "Monolayers with Sb on the site of an anion, with the host changing"], "method": "Plane-wave PAW DFT in our DFT code, on a free-standing monolayer that repeats only in its plane, with no symmetry and no vibrations. r²SCAN+rVV10 made 65 rough relaxations in a cell of 36 sites at one k-point, from different sites, remade bonds, random moves and net spins, and from the lowest neutral shapes among 120 relaxations in the learned potential PET-MAD and in another. r²SCAN+rVV10 relaxed the lowest few at each charge in the main cell of 108 sites at Γ, and HSE06, which has no dispersion here, relaxed the lowest few of those, and each charge's shape at the next. r²SCAN+rVV10 also tried HSE06's lowest. rev-vdW-DF2 relaxed only r²SCAN+rVV10's lowest, or failing that HSE06's. Each of these three functionals has its own lattice, which is held. Forces were brought under 0.025 eV/Å. The charges from −2 to +2 were tried. The screened hybrid is a single point on HSE06's structure. It is r²SCAN with a share of exact exchange that follows the sheet's calculated screening, from 5% at short range to 100% at long range. Spin–orbit coupling is only in the values that name it, which are single points with any moment along the normal. Each listed charge's lowest state in the main cell was tested by our DFT code's search for lower electronic states. A charged cell is corrected to a lone defect by our own form of the dielectric-slab correction (after Komsa and others, Phys. Rev. X 4, 031044), with r²SCAN+rVV10's static polarisabilities and the far atoms' potentials.", "lab_check_and_known_error": "This kind missed its lab check for levels, sites and ionisation energies, and passed it for the type of doping. The levels were measured by tunnelling in Mo and W dichalcogenides on substrates, while these sheets are free, and are themselves uncertain by 0.1 to 0.35 eV. With spin–orbit shifts added, HSE06's one-electron levels missed 21 measured depths by 0.30 eV on average (14% of the gap, against a mark of 10%), mostly by being shallower, and ordered 87% of clearly different pairs rightly. Its charge transition levels missed 12 by 0.29 eV (15%), the screened hybrid's by 0.27 (14%), and both ordered only 55% rightly. HSE06 had the measured type of doping in 24 of 26 cases, and the site, shape or spin in 10 of 14, some of them measured on thicker crystals, and two hosts' ionisation energies missed by 3% on average. Before doubtful measurements were set aside those were 25 of 29, 10 of 15 and, for three hosts, 6%. No formation energy was checked against a measurement. In r²SCAN+rVV10, and mostly in Mo and W dichalcogenides, a cell about twice as large moved formation energies and levels by 0.02 eV on average (under 1% of the mean energy or gap), though a shallow carrier's can move by 0.2. In that functional VASP repeated 49 formation energies to 0.02 eV on average (0.7% of their mean size), and 99 levels to under 0.01 eV (0.3% of the gap). In 59 cases from across this kind, a search with three times the starts found an HSE06 state that was over 0.1 eV lower (4% of a typical gap) at 10 of 195 charges, by up to 0.85 eV, though at none in a Mo or W dichalcogenide.", "definitions": "A defect counts as named while its guests stay near their sites and no other atom leaves its own by most of a bond. Other defects of the same atoms, such as swaps, weren't searched in full. Charge transition levels are thermodynamic, between the lowest shapes and spins found at each charge, and include the weakly screened energy of charging a sheet in vacuum. Of the band gaps, only the screened hybrid's and G₀W₀'s have that energy too, so a level just beyond another method's edge (a negative depth) can be inside a free sheet's gap. The screened hybrid's depths can be a few tenths of an eV too large, as its gap is mostly wider than G₀W₀'s and lacks spin–orbit coupling. A substrate or a dielectric would narrow the gap, and make donors and acceptors shallower. A carrier spreads over the cell if its mean weight on the outer half of the atoms is over 60% of that on all. A charge that is only such a carrier isn't counted, and a method that doesn't hold a charge has no value for its levels. A defect that is positive at mid-gap acts as a donor, and one that is negative as an acceptor, while a neutral one may still be a deep trap. There two charges are given where a level lies within 0.1 eV, and a neutral defect's spread carrier counts as given up. The screening length is 2π times the in-plane polarisability. One-electron levels are Kohn–Sham eigenvalues above that method's valence band, aligned by the far atoms with no charge correction. They're among the ten bands on either side of the last filled one, less those that spread over the cell. Without spin or spin–orbit coupling each holds two electrons. HSE06's solid reservoirs have r²SCAN+rVV10's cells, which are scaled to its own minimum unless they hold layers, chains or molecules. In a limit that is rich in one of the host's elements, the monolayer sets the other's, and no further compound is considered. A method in which the monolayer is unstable against its elements has no such limits. Heights count from the bent sheet, and nearest atoms are in Å from the defect's middle, with z along the normal. Moments are Hirshfeld's. A small v is a vacancy.", "notes": ["Sb_Te(+1) has another spin within 0.05 eV in HSE06, so its spin is undecided.", "At the charge +2, HSE06 didn't hold a further hole at the defect.", "At the charge -2, r²SCAN+rVV10 didn't hold a further electron at the defect."], "host_values": {"lattice_constants_Å": {"HSE06": [3.512], "r²SCAN+rVV10": [3.54], "rev-vdW-DF2": [3.538]}, "bonds_in_HSE06_Å": {"Mo–Te": [2.7]}, "band_gap_eV": {"HSE06": 1.57, "screened hybrid": 1.9, "r²SCAN+rVV10": 1.17, "rev-vdW-DF2": 1.11, "r²SCAN+rVV10 with spin–orbit coupling": 1.04, "G₀W₀ from r²SCAN, on HSE06's structure": 1.67}, "valence_band_from_the_vacuum_eV": {"HSE06": -5.22, "screened hybrid": -5.4, "r²SCAN+rVV10": -5.08, "rev-vdW-DF2": -5.08, "r²SCAN+rVV10 with spin–orbit coupling": -4.95}, "static_screening_length_in_r²SCAN+rVV10_Å": 67.6, "carriers_trapped_by_the_perfect_sheet": {"about": "In the same cells and methods, the sheet with no defect was searched for a pair of holes or of electrons that traps itself, from joined atoms and broken bonds, and in HSE06 for a single carrier, from a few distortions. A positive depth means that they are lower trapped than in the band, and a negative one that the state is metastable. No barrier to trapping was calculated, and none of this was checked against a measurement.", "states": [{"carriers": "an electron", "structure_in_HSE06": "No bond is made or broken. The largest moment is 0.78 μB, on Mo.", "transition": "(0/-1)", "below_the_conduction_band_eV": {"HSE06": -0.06, "screened hybrid": 0.02}}, {"carriers": "two electrons", "structure_in_HSE06": "No bond is made or broken. The largest moment is 0.80 μB, on Mo.", "transition": "(0/-2)", "below_the_conduction_band_eV": {"HSE06": -0.33, "screened hybrid": -0.24}}]}, "formation_energy_eV_per_formula_unit": {"HSE06": -1.0, "r²SCAN+rVV10": -0.66, "rev-vdW-DF2": -0.53}}, "formation_energy_when_neutral_eV": {"from solid Sb (R-3m) and solid Te (P3_121)": {"HSE06": 1.37, "r²SCAN+rVV10": 1.33, "rev-vdW-DF2": 1.24}, "on the two limits": "They are lower bounds, since a guest's own compounds with the host's elements may form first, which can raise them by several eV.", "Mo-rich, with Sb from solid Sb (R-3m)": {"HSE06": 0.87, "r²SCAN+rVV10": 1.0, "rev-vdW-DF2": 0.97}, "Te-rich, with Sb from solid Sb (R-3m)": {"HSE06": 1.37, "r²SCAN+rVV10": 1.33, "rev-vdW-DF2": 1.24}}, "charge_with_the_Fermi_level_at_mid_gap": {"HSE06": "-1", "screened hybrid": "-1", "r²SCAN+rVV10": "-1", "rev-vdW-DF2": "-1"}, "charges_stable_within_the_gap": {"HSE06": [0, -1], "screened hybrid": [1, 0, -1]}, "charge_transition_levels": [{"transition": "(+1/0)", "from_the_vacuum_eV": {"HSE06": -5.29, "screened hybrid": -5.25, "r²SCAN+rVV10": -5.26, "rev-vdW-DF2": -5.28}, "above_the_valence_band_eV": {"HSE06": -0.07, "screened hybrid": 0.15, "r²SCAN+rVV10": -0.19, "rev-vdW-DF2": -0.2}, "below_the_conduction_band_eV": {"HSE06": 1.64, "screened hybrid": 1.75, "r²SCAN+rVV10": 1.36, "rev-vdW-DF2": 1.31}}, {"transition": "(0/-1)", "from_the_vacuum_eV": {"HSE06": -4.68, "screened hybrid": -4.65, "r²SCAN+rVV10": -4.69, "rev-vdW-DF2": -4.71, "r²SCAN+rVV10 with spin–orbit coupling": -4.64}, "above_the_valence_band_eV": {"HSE06": 0.53, "screened hybrid": 0.75, "r²SCAN+rVV10": 0.39, "rev-vdW-DF2": 0.37, "r²SCAN+rVV10 with spin–orbit coupling": 0.31}, "below_the_conduction_band_eV": {"HSE06": 1.04, "screened hybrid": 1.15, "r²SCAN+rVV10": 0.79, "rev-vdW-DF2": 0.74, "r²SCAN+rVV10 with spin–orbit coupling": 0.73}}], "agreement_of_the_methods": "HSE06, r²SCAN+rVV10 and rev-vdW-DF2 agree on the sign of the formation energy from the elements, and span 0.13 eV, or 9% of the largest. HSE06, screened hybrid, r²SCAN+rVV10 and rev-vdW-DF2 agree on its charge at mid-gap. From the vacuum, the 4 functionals' (+1/0) levels span 0.04 eV, or 3% of HSE06's gap. From the vacuum, the 4 functionals' (0/-1) levels span 0.06 eV, or 4% of HSE06's gap.", "states": [{"charge": 1, "method": "HSE06", "net_spin_μB": 2, "structure": "One Sb lies 0.18 Å outwards from a site of Te, with 3 Mo at 2.77 Å.", "largest_moments_μB": ["Mo 0.32", "Mo 0.32", "Mo 0.32", "Sb 0.15", "Mo 0.11", "Mo 0.11", "Mo 0.11"], "Bader_charges_e": ["Sb +0.01"], "one_electron_levels_in_the_gap_eV": {"HSE06": ["0.41 (×2): down, empty, 58% on Mo, 32% on Te, 10% on Sb"]}, "charge_correction_eV": 0.62, "nearest_atoms": ["Sb 0.00 0.00 1.93", "Mo 0.00 -1.93 -0.06", "Mo 1.67 0.96 -0.06", "Mo -1.67 0.96 -0.06", "Te 1.73 -3.00 1.76", "Te 3.47 0.01 1.76", "Te -1.73 -3.00 1.76", "Te -1.74 3.00 1.76", "Te 1.74 3.00 1.76", "Te -3.47 0.01 1.76", "Te 0.00 0.00 -1.93"], "next_states_found": [{"higher_by_eV": {"HSE06": 0.02}, "net_spin_μB": 0, "structure": "One Sb lies 0.16 Å outwards from a site of Te, with 3 Mo at 2.77 Å."}]}, {"charge": 0, "method": "HSE06", "net_spin_μB": 1, "structure": "One Sb lies 0.12 Å outwards from a site of Te, with 3 Mo at 2.75 and 2.77 (×2) Å.", "largest_moments_μB": ["Mo 0.34", "Mo 0.34", "Mo -0.12", "Sb 0.08", "Mo -0.08", "Mo -0.08", "Mo 0.07"], "Bader_charges_e": ["Sb -0.06"], "one_electron_levels_in_the_gap_eV": {"HSE06": ["0.52: down, empty, 57% on Mo, 32% on Te, 11% on Sb"], "r²SCAN+rVV10 with spin–orbit coupling": ["0.13: empty"]}, "nearest_atoms": ["Sb 0.00 0.00 1.88", "Mo 1.72 0.99 -0.03", "Mo -0.08 -1.98 -0.05", "Mo -1.75 0.93 -0.05", "Te -1.74 2.99 1.74", "Te 1.72 -3.00 1.74", "Te 3.48 0.01 1.77", "Te 1.75 3.01 1.77", "Te -3.49 -0.02 1.78", "Te -1.76 -3.01 1.78", "Te -0.01 0.00 -1.86"]}, {"charge": -1, "method": "HSE06", "net_spin_μB": 0, "structure": "One Sb lies 0.06 Å outwards from a site of Te, with 3 Mo at 2.75 Å.", "Bader_charges_e": ["Sb -0.12"], "one_electron_levels_in_the_gap_eV": {"HSE06": [], "r²SCAN+rVV10 with spin–orbit coupling": []}, "charge_correction_eV": 0.66, "nearest_atoms": ["Sb 0.00 0.00 1.82", "Mo -1.75 1.01 -0.05", "Mo 0.00 -2.02 -0.05", "Mo 1.75 1.01 -0.05", "Te -1.74 3.02 1.76", "Te 1.74 -3.01 1.76", "Te 3.48 0.00 1.76", "Te -1.74 -3.01 1.76", "Te 1.74 3.02 1.76", "Te -3.48 0.00 1.76", "Te 0.00 0.00 -1.83"]}], "lowest_neutral_shapes_of_the_search": [{"method": "r²SCAN+rVV10, roughly, in the small cell", "above_the_lowest_eV": 0.0, "net_spin_μB": 1, "structure": "One Sb lies 0.15 Å outwards from a site of Te, with 3 Mo at 2.78 Å."}, {"method": "r²SCAN+rVV10, roughly, in the small cell", "above_the_lowest_eV": 1.77, "net_spin_μB": 1, "structure": "One Mo lies 0.05 Å from the sheet's middle plane, in a hollow, with 2 Mo at 2.63 Å and 6 Te at 2.70 (×4) and 2.88 (×2) Å. One Sb lies 0.33 Å inwards and 0.06 Å sideways from a site of Te, with 2 Mo at 2.75 Å and 1 Te at 2.80 Å. A site of Mo is empty, and around it Te–Te is 3.56 (×2), 3.62 (×2), 3.78 and 3.87 Å, against 3.54 and 3.59 Å in the perfect sheet. Those two sites are 2.72 Å apart. Of the host's atoms, these have drawn together: Mo–Mo from 3.54 to 3.18 Å and Mo–Mo from 3.54 to 3.19 Å."}, {"method": "r²SCAN+rVV10, roughly, in the small cell", "above_the_lowest_eV": 2.38, "net_spin_μB": 1, "structure": "One Mo lies 0.30 Å along the normal and 1.34 Å sideways from a site of Mo, with 3 Mo at 2.56, 2.85 and 3.46 Å, 1 Sb at 2.67 Å and 6 Te at 2.68, 2.76, 2.78, 2.96, 3.10 and 3.21 Å. From it, that site's other neighbours are 1 Te at 4.34 Å. One Sb lies 0.45 Å outwards and 0.33 Å sideways from a site of Te, with 3 Mo at 2.67, 2.81 and 2.95 Å and 1 Te at 3.27 Å. Those two sites are 2.72 Å apart."}], "run_times": ["r²SCAN+rVV10 single point in our DFT code (36 atoms): 14 s on 4 vCPUs (AMD EPYC).", "r²SCAN+rVV10 rough relaxations of the search, up to eight in turn, in our DFT code, 18 runs (36 atoms): 45 to 1,928 s each on 4 vCPUs (AMD EPYC, Intel Xeon).", "relaxations with a learned potential, and not DFT (36 atoms): 2 s on one shared H100.", "relaxations with the learned potential PET-MAD, and not DFT (36 atoms): 77 s on 16 vCPUs (AMD EPYC).", "r²SCAN+rVV10 single point in our DFT code, 5 runs (108 atoms): 43 to 182 s each on 16 vCPUs (AMD EPYC).", "r²SCAN+rVV10 relaxation in our DFT code, 6 runs (108 atoms): 78 to 937 s each on 16 vCPUs (AMD EPYC, Intel Xeon).", "HSE06 single point in our DFT code (108 atoms): 14 s on one H100.", "HSE06 relaxation in our DFT code, 4 runs (108 atoms): 18 to 34 s each on one H200.", "HSE06 relaxation in our DFT code (108 atoms): 1,046 s on 16 vCPUs (Intel Xeon).", "HSE06 relaxation in our DFT code (108 atoms): 13 s on one H100.", "HSE06 search for a lower electronic state in our DFT code, 3 runs (108 atoms): 50 to 69 s each on one H200.", "HSE06 search for a lower electronic state in our DFT code (108 atoms): 83 s on one H100.", "r²SCAN+rVV10 search for a lower electronic state in our DFT code, 4 runs (108 atoms): 458 to 1,077 s each on 16 vCPUs (AMD EPYC, Intel Xeon).", "screened hybrid single point in our DFT code (108 atoms): 31 s on one H200.", "screened hybrid single point with a search for a lower electronic state in our DFT code, 3 runs (108 atoms): 48 to 130 s each on one H200.", "rev-vdW-DF2 single point in our DFT code (108 atoms): 26 s on 16 vCPUs (AMD EPYC).", "rev-vdW-DF2 relaxation with a search for a lower electronic state in our DFT code, 3 runs (108 atoms): 90 to 319 s each on 16 vCPUs (AMD EPYC).", "r²SCAN+rVV10 spin–orbit single point in our DFT code (108 atoms): 15 s on one H200.", "r²SCAN+rVV10 spin–orbit single point with a search for a lower electronic state in our DFT code, 3 runs (108 atoms): 21 to 124 s each on one H200."]}